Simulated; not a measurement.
{"formula": "Hf4TiIn", "space_group": "C2/m", "property": "plasma frequency and Fermi velocity", "method": {"name": "r²SCAN", "program": "The DFT code and BoltzTraP2 26.3.1", "known_error": "In our tests on 28 metals, its plasma frequencies missed the measured ones by 13% in the median and were mostly too high, most of all in the magnets Fe and FeSn, at 1.7 and 2.6 times the measured."}, "notes": ["BoltzTraP2 interpolated the bands from 1241 irreducible k-points. The sums over the Fermi surface are at 300 K, without spin–orbit coupling. The plasma frequency is Drude's, unscreened. All electrons are taken to have one mean free path λ, which isn't calculated. Correlations that make electrons heavier are left out.", "These are the figures of the magnetic order that is given, and can change much with that order.", "The remaining notes are on the crystal's structure and ground state.", "r²SCAN can give a metal moments that are too large, or that the real one lacks, and can choose the wrong order."], "caution": "The crystal's structure or ground state is in some doubt; see the notes after the results.", "structure": {"cell": {"a": 5.344, "b": 9.386, "c": 5.352, "beta": 108.23}, "sites": [["Hf", "4g", 0, 0.3378, 0], ["Hf", "4h", 0, 0.1654, 0.5], ["Ti", "2a", 0, 0, 0], ["In", "2d", 0, 0.5, 0.5]], "relaxed_in": "r²SCAN", "starting_structure": "a calculated one from the Alexandria database"}, "values": {"plasma_frequency_eV": 2.83, "rms_fermi_velocity_1e5_m_per_s": 2.79, "resistivity_times_mean_free_path_1e-16_ohm_m2": 18.5, "lowest_plasma_frequency_eV": 2.48, "highest_plasma_frequency_eV": 3.32, "resistivity_times_mean_free_path_along_best_axis_1e-16_ohm_m2": 14.1, "resistivity_times_mean_free_path_along_worst_axis_1e-16_ohm_m2": 22.9, "spin_polarisation_of_current_percent": 12}, "ground_state": {"method": "r²SCAN", "program": "dft", "energy_above_hull_meV_per_atom": 75, "magnetic_order": "ferromagnetic", "kind_of_order_is_decided_in_this_method": false}, "notes_on_the_results": {"notes": ["The plasma frequency is 3.32 eV at 15° from [101], 2.63 at 15° from [10−1] and 2.48 along b, with a root mean square of 2.83.", "The resistivity times λ is 14.1 × 10⁻¹⁶ Ω m² at 19° from the normal to the bc plane, 20.9 at 19° from c and 22.9 along b, with a harmonic mean of 18.5.", "The mean plasma frequency is 2.12 eV for the majority spin and 1.88 eV for the minority spin, which add in squares. In these sums the two spins have 0.53 and 0.31 states per eV and atom, with root-mean-square velocities of 2.62 and 3.06 × 10⁵ m/s. With one relaxation time, the current's spin polarisation is 12%, in favour of the majority spin.", "The remaining notes are on the crystal's structure and ground state.", "The magnetic order is undecided, since the lowest states are too close to rank with confidence."]}, "run_times": {"this_property": ["r²SCAN single point with band energies, 5 runs (6 atoms, 1,152 k-points, spin-polarised): from 24 s (bands at 165 k-points) to 2.0 min (bands at 320 k-points) on 16 vCPUs, summing to 6.5 min.", "BoltzTraP2, band interpolation and Boltzmann transport, 3 runs (6 atoms, 11 bands): from 7 s (165 irreducible k-points) to 10 s (1,241 irreducible k-points) on 4 vCPUs (AMD EPYC), summing to 24 s.", "Together these used 1.8 vCPU-hours."]}}